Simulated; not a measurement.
{"formula": "SrCaCr(PO4)2", "space_group": "P-1", "property": "effective masses", "method": {"name": "r²SCAN+U without spin–orbit coupling or phonons, as the bare bands' conductivity masses, averaged over each edge's carriers at 300 K", "program": "The DFT code and BoltzTraP2 26.3.1"}, "notes": ["A carrier's mass is the harmonic mean over directions.", "The distance to the next band is the least at one k-point, among the states within 0.1 eV of the edge.", "The moments are held in their order, which a real crystal may have lost at 300 K. Another order, even of nearly the same energy, can halve or double a heavy mass.", "Values are capped at 50 mₑ. A heavier mass is only rough, and the interpolation's noise can make it far too light.", "These masses can depend strongly on the U, and with the same U two codes differed by a quarter in one of our tests. Real carriers in such a crystal may hop as small polarons, which are left out.", "Coordinates of k are in the reciprocal axes of the conventional cell.", "The remaining notes are on the crystal's structure and ground state.", "In our tests on oxides, the gap in r²SCAN with a U missed measured ones by 0.5 eV on average, and was about as often too wide as too narrow.", "r²SCAN+U can choose the wrong magnetic order, or give one to a crystal that really has none."], "caution": "Some of these results are doubtful; see the notes after them.", "values": {"electron_mass_mₑ": 24, "electron_masses_by_direction_mₑ": {"at 9° from [110]": 12, "at 17° from the normal to the ab plane": 31, "at 23° from [1−10]": "over 50"}, "electron_density_of_states_mass_mₑ": 16, "effective_density_of_conduction_states_at_300_K_per_cm3": 1.6e+21, "conduction_bottom_at": "zone-boundary point k = (0, 0.5, −0.5)", "distance_to_the_next_conduction_band_of_its_spin_eV": 0.56, "hole_mass_mₑ": 36, "hole_masses_by_direction_mₑ": {"along a": 13, "at 9° from the normal to the ac plane": "over 50", "at 12° from the normal to the ab plane": "over 50"}, "hole_density_of_states_mass_mₑ": 17, "effective_density_of_valence_states_at_300_K_per_cm3": 1.8e+21, "valence_top_at": "zone-boundary point k = (0, 0, 0.5)", "distance_to_the_next_valence_band_of_its_spin_eV": 0.39}, "structure": {"cell": {"a": 5.87, "b": 6.677, "c": 9.322, "alpha": 107.83, "beta": 105.42, "gamma": 95.33}, "sites": [["Sr", "2i", 0.1939, 0.1989, 0.4257], ["Ca", "2i", 0.4665, 0.5813, 0.8282], ["Cr", "2i", 0.1373, 0.8469, 0.037], ["P", "2i", 0.131, 0.5914, 0.2738], ["P", "2i", 0.3622, 0.0273, 0.7886], ["O", "2i", 0.1086, 0.4063, 0.117], ["O", "2i", 0.0704, 0.4552, 0.658], ["O", "2i", 0.1859, 0.9081, 0.8465], ["O", "2i", 0.1184, 0.8, 0.2374], ["O", "2i", 0.2413, 1.0032, 0.6181], ["O", "2i", 0.381, 0.5931, 0.3827], ["O", "2i", 0.4152, 0.0883, 0.1961], ["O", "2i", 0.4594, 0.2632, 0.8994]], "relaxed_in": "r²SCAN+U (U = 1 eV on Cr)", "starting_structure": "a calculated one from the Materials Project"}, "ground_state": {"method": "r²SCAN+U", "program": "dft", "energy_above_hull_meV_per_atom": 34, "magnetic_order": "antiferromagnetic"}, "notes_on_the_results": {"notes": ["Electrons, whose edge lies at the zone-boundary point k = (0, 0.5, −0.5): 12.5 mₑ at 9° from [110], 30.6 at 17° from the normal to the ab plane and 100 at 23° from [1−10], with a harmonic mean of 24.4. Their density-of-states mass, with all bands and valleys, is 15.9 mₑ. At the edge's own wavevector, the next band of its spin lies 0.95 eV higher. Among the states within 0.1 eV of the edge, that vertical distance falls to about 0.56 eV.", "Holes, whose edge lies at the zone-boundary point k = (0, 0, 0.5): 12.7 mₑ along a, 310 at 9° from the normal to the ac plane and 960 at 12° from the normal to the ab plane, with a harmonic mean of 36.1. Their density-of-states mass, with all bands and valleys, is 17.2 mₑ. At the edge's own wavevector, the next band of its spin lies 0.48 eV lower. Among the states within 0.1 eV of the edge, that vertical distance falls to about 0.39 eV."], "on_the_method": {"known_error": "We have no test on magnets or on bands as narrow as its electrons' and holes', whose masses depend strongly on the functional and the U, and whose real carriers often hop as small polarons."}}, "run_times": {"this_property": ["r²SCAN+U single point with band energies, 5 runs (26 atoms, 140 k-points, spin-polarised): from 61 s (bands at 47 k-points) to 3.1 min (bands at 320 k-points) on 16 vCPUs (AMD EPYC), summing to 9.9 min.", "BoltzTraP2, band interpolation and Boltzmann transport (26 atoms, 6 bands, 108 irreducible k-points): 3 s on 4 vCPUs (Intel Xeon).", "Together these used 2.6 vCPU-hours."]}}